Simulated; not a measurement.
{"formula": "Ba9Nb2(N3)N9", "space_group": "P-1", "property": "relaxed structure and formation energy", "method": {"name": "r²SCAN", "program": "dft", "known_error": "On compounds other than oxides and halides in our tests, it missed measured formation enthalpies by 0.06 eV per atom and volumes by 1.6% on average. Its competing phases and elements may have used any of our builds. Put on one zero, their energies agreed within 0.13 meV per atom in nine of ten, but about one magnetic run in fifty ended in another state."}, "notes": ["A learned potential took the relaxation's first steps, and DFT finished it. No distortion of lower symmetry was looked for, except any that an order of spins or orbitals brings, so the crystal may be unstable against one.", "The hull is built from a list of measured and predicted phases of these elements, in the same method. Most of those were relaxed by a learned potential and then loosely by DFT, which in a few left the potential's cell as it was.", "In our tests the cohesive energies of 22 transition metals missed by 0.4 eV per atom on average, and a compound carries its elements' errors in proportion.", "A label such as Ba1 counts that element's sites, in the structure's order.", "The formation energy is relative to bcc Ba, bcc Nb and N₂ molecules.", "Our list of phases has no other structure of this formula, so none was compared.", "r²SCAN makes azides too stable beside N₂. In our tests without dispersion, 11 metal azides all came out below their measured formation enthalpies (Gray and Waddington, 1956, Proc. R. Soc. Lond. A 235, 106), by 0.5 to 1.1 eV for each N₃ group. So an azide can seem stable though the real one would release energy by giving off N₂.", "The gap in r²SCAN is typically 20 to 30% too narrow, by our tests."], "values": {"formation_energy_eV_per_atom": -0.925, "energy_above_hull_meV_per_atom": 61, "cohesive_energy_eV_per_atom": 4.78, "band_gap_eV": 1.53, "gap_is_direct": false, "least_direct_gap_eV": 1.55, "density_g_per_cm3": 5.46, "volume_Å3_per_atom": 21.04, "magnetic_order": "none", "dimensions_of_bonding": 3, "is_polar": false, "nearest_neighbours_Å": {"N–N": 1.18, "Nb–N": 1.93, "Ba–N": 2.52}, "neighbours": {"Ba1": "7 N at 2.67 to 3.31 Å [1 more N at 3.95 Å]", "Ba2": "7 N at 2.85 to 3.34 Å [1 more N at 3.68 Å]", "Ba3": "6 N at 2.70 to 3.05 Å [1 more N at 3.63 Å]", "Ba4": "5 N (4 at 2.61 to 2.81 and 1 at 3.32 Å) [1 more N at 3.98 Å]", "Ba5": "5 N (4 at 2.66 to 2.95 and 1 at 3.34 Å) [1 more N at 3.95 Å]", "Ba6": "5 N at 2.66 to 2.95 Å [1 more N at 3.64 Å]", "Ba7": "8 N (3 at 2.59 to 2.70 and 5 at 3.12 to 3.38 Å) [1 more N at 3.76 Å]", "Ba8": "6 N at 2.52 to 3.26 Å [1 more N at 3.59 Å]", "Ba9": "7 N (6 at 2.85 to 3.11 and 1 at 3.49 Å) [1 more N at 4.04 Å]", "Nb1 and Nb2": "4 N at 1.93 to 2.00 Å [NbN₄ tetrahedron, angles 105 to 116°]", "N1 and N4": "1 Nb at 1.93 to 1.98 Å and 5 Ba (4 at 2.59 to 2.97 and 1 at 3.34 to 3.49 Å)", "N2, N6, N7 and N11": "1 Nb at 1.95 to 2.00 Å and 5 Ba at 2.61 to 3.34 Å", "N3": "1 N at 1.18 Å and 5 Ba at 3.00 to 3.32 Å", "N5": "2 N at 1.18 Å (177° apart) and 2 Ba at 3.12 and 3.31 Å", "N8": "6 Ba at 2.52 to 2.95 Å", "N9": "1 N at 1.18 Å and 4 Ba at 3.00 to 3.30 Å", "N10": "1 Nb at 1.98 Å and 4 Ba at 2.70 to 3.00 Å", "N12": "1 Nb at 1.97 Å and 5 Ba at 2.78 to 3.38 Å"}, "shortest_distances_of_other_pairs_Å": {"Ba–Nb": 3.44, "Ba–Ba": 3.48}, "lowest_mixture_of_other_formulas": [{"formula": "Ba16Nb5N19", "space_group": "P-1", "share_of_atoms": 0.696, "formation_energy_eV_per_atom": -1.122, "structure_is_from": "the Materials Project"}, {"formula": "BaN2", "space_group": "C2/c", "share_of_atoms": 0.266, "formation_energy_eV_per_atom": -0.68, "structure_is_from": "the Materials Project"}, {"formula": "Ba12N7", "space_group": "P2/m", "share_of_atoms": 0.039, "formation_energy_eV_per_atom": -0.624, "structure_is_from": "our own calculations"}], "energy_above_that_mixture_meV_per_atom": 61}, "measured": ["Measured: volume 20.46 Å³/atom (diffraction)."], "structure": {"cell": {"a": 8.071, "b": 9.693, "c": 12.734, "alpha": 76.91, "beta": 85.91, "gamma": 88.45}, "sites": [["Ba", "2i", 0.0125, 0.1655, 0.0862], ["Ba", "2i", 0.0309, 0.8777, 0.3741], ["Ba", "2i", 0.0433, 0.576, 0.2359], ["Ba", "2i", 0.2326, 0.7994, 0.6501], ["Ba", "2i", 0.2461, 0.4805, 0.4981], ["Ba", "2i", 0.328, 0.9106, 0.1208], ["Ba", "2i", 0.4771, 0.2452, 0.1249], ["Ba", "2i", 0.4871, 0.4366, 0.766], ["Ba", "2i", 0.4915, 0.1192, 0.61], ["Nb", "2i", 0.2282, 0.1384, 0.8399], ["Nb", "2i", 0.238, 0.1965, 0.3783], ["N", "2i", 0.0058, 0.8636, 0.1159], ["N", "2i", 0.0494, 0.3225, 0.4085], ["N", "2i", 0.1771, 0.5732, 0.8873], ["N", "2i", 0.2291, 0.1206, 0.2467], ["N", "2i", 0.2307, 0.5517, 0.9732], ["N", "2i", 0.2368, 0.03, 0.4972], ["N", "2i", 0.2516, 0.2934, 0.7106], ["N", "2i", 0.2863, 0.6907, 0.3231], ["N", "2i", 0.2894, 0.5341, 0.0575], ["N", "2i", 0.2921, 0.9547, 0.8039], ["N", "2i", 0.357, 0.1775, 0.9552], ["N", "2i", 0.445, 0.2991, 0.3785]], "relaxed_in": "r²SCAN", "before_relaxation": {"source": "a calculated one from the Alexandria database", "space_group": "P-1", "cell": {"a": 8.174, "b": 9.842, "c": 12.875, "alpha": 76.7, "beta": 85.83, "gamma": 88.47}, "sites": [["Ba", "2i", 0.0111, 0.1615, 0.0869], ["Ba", "2i", 0.031, 0.8763, 0.3759], ["Ba", "2i", 0.0404, 0.5758, 0.234], ["Ba", "2i", 0.2333, 0.7986, 0.6504], ["Ba", "2i", 0.2454, 0.4749, 0.4947], ["Ba", "2i", 0.3271, 0.9092, 0.1221], ["Ba", "2i", 0.4762, 0.2428, 0.1248], ["Ba", "2i", 0.4851, 0.4361, 0.7665], ["Ba", "2i", 0.4889, 0.1195, 0.6098], ["Nb", "2i", 0.2289, 0.1391, 0.839], ["Nb", "2i", 0.2384, 0.1939, 0.377], ["N", "2i", 0.0049, 0.8635, 0.1157], ["N", "2i", 0.0498, 0.3196, 0.4064], ["N", "2i", 0.1804, 0.578, 0.8889], ["N", "2i", 0.23, 0.1162, 0.2463], ["N", "2i", 0.233, 0.5518, 0.9752], ["N", "2i", 0.2385, 0.0286, 0.4973], ["N", "2i", 0.2512, 0.2946, 0.709], ["N", "2i", 0.2824, 0.6905, 0.321], ["N", "2i", 0.2898, 0.5288, 0.0601], ["N", "2i", 0.292, 0.9567, 0.8019], ["N", "2i", 0.3593, 0.1777, 0.9534], ["N", "2i", 0.4437, 0.2989, 0.3764]]}}, "notes_on_the_results": {"notes": ["Through its 5 to 8 N, each Ba shares faces with 0 to 3 Ba, edges with 4 to 8 Ba and 0 to 3 Nb, and corners with 4 to 10 Ba and 0 to 4 Nb. Through its 4 N, Nb1 shares edges with 6 Ba, and corners with 7 Ba. Through its 4 N, Nb2 shares edges with 6 Ba, and corners with 8 Ba.", "The relaxed crystal is itself among the listed phases, one from the Materials Project, and the Materials Project or the COD lists a sample in its space group.", "No moments survive from a start with parallel spins.", "The band gap is indirect, from a point near k = (0.11, 0.18, 0.43) to the zone-boundary point k = (0, 0.5, 0.5). At their nearest, the two edges' k-points lie 0.23 Å⁻¹ apart. The least direct gap lies at a point near k = (0.08, 0.35, 0.35). Here k is in the reciprocal axes of the conventional cell."]}, "run_times": {"relaxation_and_ground_state": ["The learned potential PET-MAD, first guess at the structure, which DFT may not use (46 atoms): 25 s on 4 vCPUs (AMD EPYC).", "r²SCAN single point, 2 runs (46 atoms): 14 s (12 k-points, spin-polarised) and 43 s (48 k-points) on 16 vCPUs.", "r²SCAN relaxation (46 atoms, 12 k-points, 9 steps): 25 s on 16 vCPUs (AMD EPYC).", "r²SCAN single point with band energies, 4 runs (46 atoms, 12 k-points): from 18 s (bands at 15 k-points) to 2.2 min (bands at 84 k-points) on 16 vCPUs, summing to 4.5 min.", "Together these used 95 vCPU-minutes."]}}